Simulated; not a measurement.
{"formula": "Ba3Ce2ZrAs6", "space_group": "C2/m", "property": "spin–orbit splittings at the band edges", "method": {"name": "r²SCAN with spin–orbit coupling", "program": "dft", "known_error": "In our tests on 11 semiconductors with no atom heavier than tellurium, r²SCAN's split-off energies were typically 5% under the measured ones (in Carrier and Wei, arXiv:cond-mat/0403409), while its gaps are usually too narrow, and its spin splittings have had only one test against measurement (Sakano et al., arXiv:1205.3005)."}, "notes": ["The bands, and so the gap, were made self-consistent with spin–orbit coupling, with no atom moved.", "The crystal has an inversion, which with time reversal keeps every level twofold, so no band's spins are split.", "Coordinates of k are in the reciprocal axes of the conventional cell.", "The remaining notes are on the crystal's structure and ground state.", "r²SCAN leaves the 4f electron of trivalent Ce at the Fermi level, which can make an insulator a metal. A partly filled 4f shell has several states in r²SCAN, and a calculation can end in one that is up to 0.1 eV per atom above the lowest."], "caution": "The crystal's structure or ground state is in some doubt; see the notes after the results.", "values": {"r²SCAN_gap_without_the_coupling_eV": 0.5, "r²SCAN_gap_with_the_coupling_eV": 0.48, "valence_top_at": "Γ", "conduction_bottom_at": "zone-boundary point k = (0, 1, 0)", "valence_split_off_energy_eV": 0.097, "valence_spin_splitting_meV": 0, "valence_spin_splitting_coefficient_α_eV_Å": 0, "conduction_spin_splitting_meV": 0, "conduction_spin_splitting_coefficient_α_eV_Å": 0}, "structure": {"cell": {"a": 7.414, "b": 12.838, "c": 7.799, "beta": 108.48}, "sites": [["Ba", "2a", 0, 0, 0], ["Ba", "4g", 0, 0.3321, 0], ["Ce", "4h", 0, 0.1664, 0.5], ["Zr", "2d", 0, 0.5, 0.5], ["As", "4i", 0.2472, 0, 0.7047], ["As", "8j", 0.2284, 0.3394, 0.7036]], "relaxed_in": "r²SCAN+rVV10", "starting_structure": "a calculated one from the Alexandria database"}, "ground_state": {"method": "r²SCAN+rVV10", "program": "dft", "energy_above_hull_meV_per_atom": 22, "magnetic_order": "none"}, "notes_on_the_results": {"notes": ["Without the coupling, the valence edge at Γ has three levels within 104 meV. With it, the second pair of levels there lies 30 meV lower than the first, and the third 155 meV lower. That fits one threefold level which the crystal field has split, with a split-off energy of 97 meV, though the levels' orbitals weren't examined.", "Without the coupling, the conduction edge isn't a threefold level that lies clear of the other bands, so it gets no split-off energy.", "The remaining notes are on the crystal's structure and ground state.", "In r²SCAN+rVV10, a gap as narrow as this crystal's is often half the real one, or less.", "Its Ce comes out tetravalent, with no moment, which is doubtful in a compound without N, O, F or Cl: in our tests Ce was trivalent in all 30 such compounds that had a gap and a measured structure, though most of their formulas ask for that. So the real crystal, if it exists, may have moments on Ce, and then a narrower gap or none, whatever the method's usual error."]}, "run_times": {"this_property": ["r²SCAN single point, 2 runs (12 atoms): 19 s (3×3×3 k-mesh) and 39 s (5×5×5 k-mesh) on 4 vCPUs (Intel Xeon).", "r²SCAN single point with band energies (12 atoms, 80 k-points, bands at 136 k-points): 42 s on 16 vCPUs (Intel Xeon).", "r²SCAN single point with band energies (12 atoms, 80 k-points, bands at 17 k-points): 35 s on 4 vCPUs (Intel Xeon).", "r²SCAN+SOC single point with band energies (12 atoms, 45 k-points, with a search for the band edges over many further k-points): 63 s on 16 vCPUs (Intel Xeon).", "Together these used 34 vCPU-minutes."]}}